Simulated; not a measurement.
{"formula": "MgFePt2", "space_group": "P4/mmm", "property": "optical response and colour of a metal", "method": {"name": "r²SCAN", "program": "dft", "known_error": "In our tests on 21 metals, its reflectance near 633 nm missed the measured one by 4 percentage points in the median, but by 19 to 28 in copper, TiN and AuAl₂, and in an earlier test by 38 in VN."}, "notes": ["The spectrum is that of independent particles, without local fields or spin–orbit coupling. The free electrons' damping isn't calculated, but taken as 0.1 eV. The transitions between bands are smeared by 0.1 eV, and their lifetimes, which would smooth peaks and dips, are left out.", "A reflectance is a flat surface's at normal incidence, and the colour is that of its mirror reflection in daylight. They and ε are means over polarisations. The film is free-standing and has that mean ε, and the sunlight is AM1.5G. The sphere is far smaller than the wavelength, and a value for a range is a mean over photon energy.", "These are the figures of the magnetic order that is given, and can change much with that order. The plasma energy and colour can be far off if the moments are false.", "The lowest plasmon is taken as the first energy at which ε₁ rises through zero with an ε₂ under 2, or under 5 if that zero is sharp.", "The remaining notes are on the crystal's structure and ground state.", "r²SCAN puts the magnetic metals Cr, Fe and Co too low in energy beside many of their compounds, so one that has been made can seem unstable, most of all where that element is among its competing phases.", "r²SCAN can give a metal moments that are too large, or that the real one lacks, and can choose the wrong order."], "caution": "The crystal's structure or ground state is in some doubt; see the notes after the results.", "structure": {"cell": {"a": 2.874, "c": 7.176}, "sites": [["Mg", "1a", 0, 0, 0], ["Fe", "1b", 0, 0, 0.5], ["Pt", "2h", 0.5, 0.5, 0.267]], "relaxed_in": "r²SCAN", "starting_structure": "a calculated one from the Alexandria database"}, "values": {"unscreened_plasma_energy_of_free_electrons_eV": 2.29, "polarisation_of_plasmon_and_onset": "none, as they are those of the mean ε", "lowest_plasmon_eV": null, "interband_onset_eV": null, "reflectance_percent": {"450 nm": 63, "550 nm": 65, "633 nm": 63, "650 nm": 63}, "permittivity_at_633_nm": {"ε1": -0.63, "ε2": 37}, "interband_ε2": {"0.5 eV": 64, "0.75 eV": 48, "1 eV": 40, "1.25 eV": 44, "1.5 eV": 42, "2 eV": 36, "3 eV": 15, "5 eV": 5.9}, "plasmonic_quality_−ε1/ε2_at_633_nm": 0.02, "colour_CIELAB": {"L*": 84, "a*": -2, "b*": 2, "C*": 2}, "sunlight_absorbed_by_an_opaque_piece_percent": 37, "daylight_through_a_10_nm_film_percent": 13, "width_of_hyperbolic_range_eV": 0.0, "absorption_of_a_small_sphere_in_water_um2_per_um3": {"400 to 700 nm": 11, "700 to 1350 nm": 3.1}, "mean_interband_ε2_from_800_to_2500_nm": 46}, "ground_state": {"method": "r²SCAN", "program": "dft", "energy_above_hull_meV_per_atom": 31, "magnetic_order": "antiferromagnetic", "kind_of_order_is_decided_in_this_method": false}, "notes_on_the_results": {"notes": ["The mean ε₁ first rises through zero at 0.21 eV, but with an ε₂ of 148 that is too damped to count as a plasmon. The mean ε has no plasmon up to 24 eV.", "The mean ε₂ of the transitions between bands is already over 1 at 0.3 eV, the lowest energy that is looked at, so no onset is given.", "The absorption of a small sphere of it in water has no strong, clear peak between 0.5 and 5 eV, but rises to 84 μm² per μm³ by 5 eV. The sphere's plasmon needs ε₁ near −3.5 and a small ε₂.", "The remaining notes are on the crystal's structure and ground state.", "The magnetic order is undecided, since the lowest states are too close to rank with confidence.", "Against the structure on which the magnetic orders were first compared, the lowest one's relaxation shifts atoms by up to 0.04 Å."]}, "run_times": {"this_property": ["r²SCAN single point with independent-particle optics (8 atoms, 1,728 k-points, 130 bands, k·p interpolation between the k-points, spin-polarised): 96 s on 16 vCPUs (AMD EPYC)."]}}